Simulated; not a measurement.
{"formula": "Ba2InTeSe5", "space_group": "Cmc2_1", "property": "orbital make-up of the electronic states", "method": {"name": "r²SCAN+rVV10, with Löwdin's projections of the states", "program": "our DFT code", "known_error": "In our tests on 61 crystals, our DFT code and VASP agreed within 0.05 eV on a centre and 1 point on a share nine times in ten, but another choice of orbitals often changes a share by 10 to 60% of itself, and typically moves a centre by 0.1 eV, or by 0.3 for an early metal's d and 0.7 for a metal's p."}, "notes": ["Our DFT code projects the states on free atoms' orbitals, made orthogonal by Löwdin's method, and our own script averages over energy, so counts and shares are approximate.", "A shell's centre is the mean energy of the middle 80% of its filled states, over all its element's atoms, and its marks are the means around their 10% and 90% points. Its count includes its share of the bonds, so a formally empty shell has one too.", "Energies are from the Fermi level, and states are counted down to −17 eV. A shell may have gaps between its marks, so its centre is a mean and needn't be a level. Weight in a distant band can pull a mark far out, and the centre too.", "Densities of states are of both spins, and are converged to about 5%, except beside narrow peaks and in dips. Those at the Fermi level are averaged over about 0.1 eV, so beside a steep edge they take in its tail.", "The rest of the states lies in shells that aren't named, such as most elements' outer s, or in no orbital, as between the atoms. Most metals' empty p shells aren't projected on, so their neighbours' counts and shares take in part of that weight.", "The empty d shell of Ba is projected on for the shares, and not for the counts.", "The d shell of Ba is wide enough to take in part of the neighbours' states, so its weight at the Fermi level can be too high.", "These states are calculated without spin–orbit coupling, which would split Ba 5p, In 5p, Se 4p and Te 5p."], "values": {"filled_shells": {"Ba 5p": {"electrons_per_atom": 6.0, "centre_eV": -13.32, "lower_mark_eV": -13.9, "upper_mark_eV": -12.4}, "In 5s": {"electrons_per_atom": 1.1, "centre_eV": -6.61, "lower_mark_eV": -13.1, "upper_mark_eV": -4.6}, "In 5p": {"electrons_per_atom": 1.6, "centre_eV": null, "lower_mark_eV": null, "upper_mark_eV": -2.3}, "Te 5s": {"electrons_per_atom": 1.9, "centre_eV": -11.9, "lower_mark_eV": -15.2, "upper_mark_eV": -4.9}, "Te 5p": {"electrons_per_atom": 3.5, "centre_eV": null, "lower_mark_eV": null, "upper_mark_eV": -1.0}, "Se 4p": {"electrons_per_atom": 4.9, "centre_eV": -2.71, "lower_mark_eV": -5.3, "upper_mark_eV": -1.5}}, "states_at_the_fermi_level_per_eV_per_atom": 0.067, "mean_states_per_eV_per_atom_in_ranges_from_the_fermi_level": {"−1.5 to 0 eV": 0.22, "−0.3 to 0 eV": 0.077, "0 to 0.3 eV": 0.061, "0 to 1.5 eV": 0.22}, "shares_at_the_fermi_level_percent": {"Te 5p": 44, "Se 4p": 38, "Ba 5d": 7, "In 5p": 1, "Te 5s": 1, "the rest": 10}, "states_at_the_fermi_level_per_eV_per_atom_of_its_element": {"Ba 5d": 0.021, "In 5s": 0.002, "In 5p": 0.005, "Te 5s": 0.004, "Te 5p": 0.26, "Se 4p": 0.046}}, "structure": {"cell": {"a": 4.536, "b": 18.713, "c": 12.895}, "sites": [["Ba", "4a", 0, 0.106, 0], ["Ba", "4a", 0, 0.1345, 0.3819], ["In", "4a", 0, 0.4337, 0.2507], ["Te", "4a", 0, 0.221, 0.6563], ["Se", "4a", 0, 0.0502, 0.6415], ["Se", "4a", 0, 0.2811, 0.0465], ["Se", "4a", 0, 0.3122, 0.3482], ["Se", "4a", 0, 0.3571, 0.6895], ["Se", "4a", 0, 0.4877, 0.9148]], "relaxed_in": "r²SCAN+rVV10", "starting_structure": "a calculated one from the Alexandria database"}, "ground_state": {"method": "r²SCAN+rVV10", "program": "our DFT code", "energy_above_hull_meV_per_atom": 45, "magnetic_order": "none"}, "notes_on_the_results": {"notes": ["Part of In 5p lies far down, among the s bands, which pull its lower mark down to −13.6 eV, and can pull its centre too, which comes out at −6.07 eV, so neither is given as a value.", "Part of Te 5p lies far down, among the s bands, which pull its lower mark down to −9.4 eV, and can pull its centre too, which comes out at −4.48 eV, so neither is given as a value.", "Within 1.5 eV of the Fermi level the density of states, per eV and atom and averaged over about 0.1 eV, is highest (1.15) at the lower end of that range. Unaveraged, it is under 0.002, as in a gap or a very light band, from about −1.16 to −0.86 eV."]}, "run_times": {"this_property": ["Our DFT code, r²SCAN+rVV10 single point with density of states, 2 runs (18 atoms, 192 k-points, 1,125-point k-mesh for the density of states): 6.1 min each on 16 vCPUs (Intel Xeon).", "Of these, the runs added for the analysis of the shells (methods run: r²SCAN+rVV10) used 97 vCPU-minutes.", "Of these, the runs added for the analysis of the Fermi level (methods run: r²SCAN+rVV10) used 97 vCPU-minutes.", "A calculation may also rest on runs that weren't added for it."]}}